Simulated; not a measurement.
{"formula": "AgZnAlF6", "space_group": "P-31c", "property": "point defect", "of": {"defect": "interstitial H"}, "method": {"name": "r²SCAN supercell at one k-point, searched from several starting structures in PBEsol, corrected for its size, and set against HSE06's band edges", "program": "VASP 6.6.1, with our DFT code for the band edges and the permittivity, and pydefect 0.10.1 for the correction", "known_error": "Hydrogen's levels were 0.07 eV from measured ones on average in eight semiconductors, though in wide gaps it came out deep where a shallow state is also seen; formation energies were 0.5 eV off for Schottky and Frenkel pairs, nearly all in halides, and a like calculation of neutral oxygen vacancies was 0.8 eV off."}, "notes": ["Charges from +1 to −1 were calculated, in a supercell of 72 atoms whose images lie 10.2 Å apart. There, at one mean-value k-point, away from Γ, VASP relaxed eleven defect structures with PBEsol, and then, with r²SCAN, the best at each charge that the defect held. A relaxation stops, often at its first step in the second functional, once it is predicted to gain under 4 meV more in the first or 8 meV in the second, and that gain is counted. One that runs out of steps may have up to 50 meV left. The size correction (after Kumagai and Oba) uses a static permittivity of 5.9 to 6.0 by axis.", "Only its likeliest places were calculated, so a lower one may have been missed. Only the nearest neighbours are listed, so longer bonds may be left out. HSE06 often makes so wide a gap too narrow, by a few tenths of an eV or, in the widest, by over 2 eV, so levels may lie further from one edge or both than is given, and one just inside the true gap may be missed. The edges' error also passes into the formation energies of charged states, and of those with a shallow or localised carrier.", "The remaining notes are on the crystal's structure and ground state.", "r²SCAN puts Cu's and Ag's filled d levels too high, so such a compound's gap is typically 1 to 2 eV too narrow, and can close."], "structure": {"cell": {"a": 5.159, "c": 10.248}, "sites": [["Ag", "2b", 0, 0, 0], ["Zn", "2c", "1/3", "2/3", 0.25], ["Al", "2d", "2/3", "1/3", 0.25], ["F", "12i", 0.0313, 0.3894, 0.6501]], "relaxed_in": "r²SCAN", "starting_structure": "a calculated one from the Alexandria database"}, "values": {"host_band_gap_eV": 4.65, "stable_charges": [1, -1], "transition_levels": [{"charges": "+1/-1", "above_valence_band_eV": 2.95, "below_conduction_band_eV": 1.69}], "formation_energy_with_fermi_level_at_valence_band_top_eV": {"+1": -0.42, "0": 3.13, "-1": 5.49}, "formation_energy_with_fermi_level_in_mid_gap_eV": 1.91, "growth_for_these_energies": {"favours_the_defect": "most", "chemical_potentials_from_elements_at_0_K_eV": {"H": -1.0}, "in_equilibrium_with": ["the phases into which the crystal would decompose, in its place", "solid AlF₃ from the Materials Project", "solid Ag₂AlF₅ from Alexandria", "solid Ag₂F from the Materials Project", "solid AgHF₂ (structure by analogy)"]}}, "ground_state": {"method": "r²SCAN", "program": "our DFT code", "energy_above_hull_meV_per_atom": 32, "magnetic_order": "none"}, "notes_on_the_results": {"notes": ["Aligned by the mean electrostatic potential, HSE06's valence-band top lies 1.14 eV below r²SCAN's, and its conduction-band bottom 0.56 eV above r²SCAN's, whose gap is 2.94 eV with the supercell's settings. Unless it is said below, a deep level stays put while those edges move, so its depth changes by that edge's shift.", "The level (+1/−1) takes more than one electron at once (negative U), and there the charge 0 lies 0.60 eV higher.", "At a charge of +1, it has 2 F at 1.12 to 1.21 Å. At a charge of −1, it has 1 Zn at 1.60 Å and 1 Ag at 1.87 Å, and one F atom has moved 1.5 Å away from it.", "These energies put the crystal 32 meV per atom above its competing phases of other formulas, so it is taken as level with them, which narrows the chemical potentials' range or fixes them. From H₂ gas at 1000 K and 1 bar, whatever else that would form, H⁺ costs −0.71 eV with the Fermi level at the valence-band top.", "F₂ and H₂ are taken as no richer than at 1000 K and 1 bar, and all else is at 0 K. Steam and hydrogen's other gaseous compounds are counted only as solids at 0 K, so in a crystal that hydrogen reduces easily the true formation energy is higher. With the Fermi level less than 0.42 eV above the valence-band top its energy is below zero, so it would form until it had pushed the Fermi level back."]}, "run_times": {"this_property": ["Our DFT code, r²SCAN single point, 2 runs (18 atoms): 7 s (48 k-points) and 13 s (196 k-points) on 4 vCPUs (AMD EPYC).", "Our DFT code, HSE06 single point with band energies (18 atoms, 32 k-points, bands at 2 k-points): 34 s on 16 vCPUs (Intel Xeon).", "Our DFT code, r²SCAN single point with band energies (18 atoms, 108 k-points, bands at 4 k-points): 12 s on 4 vCPUs (AMD EPYC).", "Our DFT code, r²SCAN DFPT Γ-point phonons, permittivity and Born charges with their ground state (18 atoms, 48 k-points, further k-points of its own for the field's response): 45 s on 16 vCPUs (AMD EPYC).", "pydefect, finite-size charge corrections, 11 runs: 2 to 3 s each on 4 vCPUs (AMD EPYC), summing to 24 s.", "Its runs, timed or not, include those on the perfect crystal, and any on an element, but not those behind its hull of competing phases."]}}